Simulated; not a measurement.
{"formula": "SbTeSe3", "space_group": "P2_1/m", "property": "phonon spectrum", "method": {"name": "harmonic phonons by finite displacements in r²SCAN+rVV10", "program": "Our DFT code for the forces and phonopy 4.13 for the interpolation, with our own scripts for the force constants and sums", "known_error": "In our tests of r²SCAN, 11 of 136 crystals with a measured structure had an imaginary mode, and in 7 crystals whose lowest mode was at 20i to 73i cm⁻¹, VASP's lay within 9 cm⁻¹ of it."}, "notes": ["The force constants are from frozen waves at 8 distinct wavevectors, on a superlattice that is at least 8 Å across.", "The electrons are smeared by 0.15 eV, which weakens any anomaly that comes from the Fermi surface.", "The zone's boundary is listed only where a wave doubles the cell.", "In a metal an imaginary mode can depend on the functional: in our test on a compound without moments, one of about 70i cm⁻¹ in r²SCAN was a real 75 in PBEsol.", "The k-points can move a metal's low modes far: in our tests a denser mesh raised one by half in one metal, and made a large imaginary one real in another.", "The dispersion's lines are in the reciprocal axes of the conventional cell, and run from Γ up to the wave that doubles the primitive cell. A point with * is interpolated, which is least sure for the lowest branches, and can make a real mode imaginary. On a superlattice under 10 Å across, a low mode with * can be off by half or more, as one was in our test of HfVGe.", "A negative frequency is an imaginary one.", "Wavevectors q are in the reciprocal axes of the conventional cell.", "The values leave out spin–orbit coupling."], "caution": "Some of these results are doubtful; see the notes after them.", "values": {"has_imaginary_modes": true, "most_imaginary_frequency_cm-1": -41, "most_imaginary_at": "q = (1/2, 0, 0)", "highest_frequency_cm-1": 266, "optical_frequencies_at_gamma_cm-1": [-29, 31, 42, 51, 51, 56, 58, 65, 81, 87, 92, 94, 95, 98, 109, 111, 128, 132, 132, 138, 142, 143, 154, 188, 208, 263, 263], "frequencies_at_zone_boundary_cm-1": {"q = (1/2, 0, 0)": [-41, -23, 14, 22, 34, 43, 49, 57, 61, 64, 68, 72, 81, 83, 92, 98, 104, 107, 113, 119, 126, 128, 136, 138, 155, 159, 182, 183, 263, 265], "q = (0, 0, 1/2)": [-40, -26, -22, 13, 22, 43, 45, 55, 60, 61, 68, 73, 91, 94, 95, 98, 99, 111, 115, 121, 127, 134, 135, 136, 148, 154, 187, 204, 263, 263], "q = (0, 1/2, 1/2)": [-39, -39, 38, 38, 46, 46, 63, 63, 66, 66, 79, 79, 92, 92, 95, 95, 103, 103, 108, 108, 121, 121, 132, 132, 138, 138, 175, 175, 257, 257], "q = (1/2, 0, 1/2)": [-28, -7, 20, 32, 36, 36, 49, 53, 53, 59, 74, 75, 81, 89, 89, 92, 95, 112, 112, 118, 130, 130, 132, 133, 156, 160, 182, 182, 262, 266], "q = (1/2, 1/2, 0)": [-21, -21, 36, 36, 42, 42, 59, 59, 64, 64, 75, 75, 88, 88, 99, 99, 104, 104, 114, 114, 125, 125, 128, 128, 138, 138, 191, 191, 257, 257], "q = (0, 1/2, 0)": [-10, -10, 37, 37, 42, 42, 59, 59, 65, 65, 74, 74, 90, 90, 99, 99, 103, 103, 109, 109, 117, 117, 135, 135, 140, 140, 176, 176, 256, 256], "q = (1/2, 1/2, 1/2)": [29, 29, 37, 37, 44, 44, 53, 53, 69, 69, 74, 74, 82, 82, 102, 102, 107, 107, 116, 116, 119, 119, 128, 128, 141, 141, 191, 191, 258, 258]}, "dispersion_cm-1": {"(ζ, 0, 0)": {"ζ = 0": [-29, 0, 0, 0, 31, 42, 51, 51, 56, 58, 65, 81, 87, 92, 94, 95, 98, 109, 111, 128, 132, 132, 138, 142, 143, 154, 188, 208, 263, 263], "ζ = 1/4*": [-31, -17, 14, 22, 34, 44, 49, 51, 53, 60, 64, 76, 84, 93, 94, 95, 100, 109, 111, 125, 129, 131, 135, 137, 151, 157, 185, 197, 262, 264], "ζ = 1/2": [-41, -23, 14, 22, 34, 43, 49, 57, 61, 64, 68, 72, 81, 83, 92, 98, 104, 107, 113, 119, 126, 128, 136, 138, 155, 159, 182, 183, 263, 265]}, "(0, ζ, 0)": {"ζ = 0": [-29, 0, 0, 0, 31, 42, 51, 51, 56, 58, 65, 81, 87, 92, 94, 95, 98, 109, 111, 128, 132, 132, 138, 142, 143, 154, 188, 208, 263, 263], "ζ = 1/4*": [20, 23, 24, 35, 41, 47, 52, 67, 75, 79, 86, 88, 91, 94, 100, 104, 105, 106, 107, 114, 116, 118, 122, 128, 134, 150, 180, 188, 259, 259], "ζ = 1/2": [-10, -10, 37, 37, 42, 42, 59, 59, 65, 65, 74, 74, 90, 90, 99, 99, 103, 103, 109, 109, 117, 117, 135, 135, 140, 140, 176, 176, 256, 256]}, "(0, 0, ζ)": {"ζ = 0": [-29, 0, 0, 0, 31, 42, 51, 51, 56, 58, 65, 81, 87, 92, 94, 95, 98, 109, 111, 128, 132, 132, 138, 142, 143, 154, 188, 208, 263, 263], "ζ = 1/4*": [-35, -22, -11, 6, 27, 44, 45, 53, 59, 62, 67, 78, 88, 91, 94, 98, 98, 111, 112, 125, 130, 134, 135, 138, 146, 155, 188, 206, 262, 264], "ζ = 1/2": [-40, -26, -22, 13, 22, 43, 45, 55, 60, 61, 68, 73, 91, 94, 95, 98, 99, 111, 115, 121, 127, 134, 135, 136, 148, 154, 187, 204, 263, 263]}}, "density_of_states": {"bin_width_cm-1": 20, "percent_of_modes": [3, 9, 10, 12, 15, 18, 14, 4, 1, 5, 0, 0, 3, 3], "percent_imaginary": 2.9}, "mean_frequency_cm-1": null, "zero_point_energy_meV_per_atom": null, "vibrational_entropy_J_per_K_mol_atoms": null, "isochoric_heat_capacity_J_per_K_mol_atoms": null}, "structure": {"cell": {"a": 6.328, "b": 4.156, "c": 11.437, "beta": 97.55}, "sites": [["Sb", "2e", 0.257, 0.25, 0.0108], ["Te", "2e", 0.3717, 0.25, 0.3581], ["Se", "2e", 0.5635, 0.25, 0.834], ["Se", "2e", 0.7341, 0.25, 0.4579], ["Se", "2e", 0.9243, 0.25, 0.1348]], "relaxed_in": "r²SCAN+rVV10", "starting_structure": "a calculated one from the Alexandria database"}, "ground_state": {"method": "r²SCAN+rVV10", "program": "our DFT code", "energy_above_hull_meV_per_atom": 109, "magnetic_order": "none"}, "notes_on_the_results": {"notes": ["The imaginary modes weren't calculated again with more k-points, although too few can make one where the bands are steep.", "There are imaginary modes at 7 of the 8 wavevectors that were calculated. The lowest calculated mode is 41i cm⁻¹ at q = (1/2, 0, 0). It has 100% of its kinetic energy on Se, and moves the atoms mostly along b. Se moves furthest. So the crystal, as calculated, would distort at 0 K, unless zero-point motion prevents it. Heat can make such a structure stable, which harmonic phonons can't show.", "The sums over the modes don't count as values, since they need every mode to be real. With every imaginary mode, which is 2.9% of all, taken as a real one of the same size, the sums over the zone give a mean frequency of 103 cm⁻¹, a zero-point energy of 19.1 meV per atom, and at 298 K an entropy of 48.0 and a heat capacity of 24.3 J/(K·mol of atoms). The lowest gap in the spectrum runs from 162 to 175 cm⁻¹."]}, "run_times": {"this_property": ["Our DFT code, r²SCAN+rVV10 single point, 83 runs: from 16 s (10 atoms, 256 k-points) to 1.9 min (20 atoms, 128 k-points) on 16 vCPUs, summing to 65 min.", "phonopy, phonon spectrum and thermal properties from given force constants (10 atoms): 2 s on 4 vCPUs (AMD EPYC).", "phonopy, phonon density of states from given force constants (10 atoms): 2 s on 4 vCPUs (AMD EPYC).", "phonopy, phonon dispersion from given force constants (10 atoms): 1 s on 4 vCPUs (AMD EPYC).", "Together these used 17 vCPU-hours."]}}